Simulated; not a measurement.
{"material": "amorphous Ti₀.₈Hf₀.₂O₂ on 4H-SiC", "family": "amorphous insulators on GaN and silicon carbide", "design": {"channel": "4H-SiC", "host": "Ti", "guest": "Hf", "share": 0.2, "nitrogen": 0}, "what": "one periodic stack of amorphous Ti₀.₈Hf₀.₂O₂ and 4H-SiC(0001), with two interfaces", "formula": "Hf6Ti24C120H24O72Si120", "method": "Quenched from the melt with the learned potential PET-MAD, and partly relaxed in r²SCAN with the channel's inner planes held. The barriers use this stack's line-up, HSE06 edges for the channel, and dielectric-dependent PBE0 edges for the vibrating glass. The channel is two mirrored halves, whose backs are capped with hydrogen and face each other across a gap.", "check_against_measurements": {"summary": "Barriers for holes were compared with 18 photoemission values from three groups, mostly of simple oxides on GaN. A change of insulator within one group's values was 0.63 eV off, against 1.03 eV for predicting no change, but among the metal oxides alone it was hardly better than predicting no change. Barriers for electrons failed the same check (1.6 eV off, no better than no change), and oxynitrides, the interface's own dipole and the other properties are unchecked.", "properties": {"barrier for holes": {"bar": "missed, with an error in a change of 0.63 eV, where 0.5 was allowed and predicting no change gives 1.03", "least_change_taken_as_resolved": "0.65 eV"}}, "failed": {"barrier for electrons": "an error in a change of 1.63 eV, against a bar of 0.50 and 1.60 for predicting no change"}}, "known_limit": "Against 12 measured cases on GaN and SiC, ten of this method's conduction edges were within about 0.8 eV, as often high as low. MgO's was about 3 eV too low, and that of an oxide of Al and Ti 1.5 eV too high. So a change in the barrier for electrons between insulators was no better than predicting none.", "caveats": ["By our own rule, a cell is partly crystallised if its cations' strongest Bragg peak is over half a perfect crystal's. Glassy ones have 0.15 to 0.4 of it, and some lie between.", "The hybrid's gaps of these glasses can miss those of real films by about 2 eV either way. Silica's is 9.9 eV against a measured 8.9 (Afanas'ev and Stesmans, 2000), and MgO's barriers on GaN are 2.3 eV for holes and 0.1 for electrons, against a measured 1.2 and 2.8 (Supardan and colleagues, 2019)."], "quench_ps": 13.8, "partly_crystallised": false, "strongest_bragg_peak_of_the_cations": 0.375, "barriers_ev": {"electrons": -0.194, "holes": 1.862}, "r2scan_gap_at_one_k_point_ev": 1.76, "largest_force_left_ev_angstrom": 0.101, "structure_from_learned_potential": {"lattice_angstrom": [[9.228, 5.328, 0.0], [-9.228, 5.328, 0.0], [0.0, 0.0, 43.123]], "sites_fractional": [["Si", 0.9936, 0.4942, 0.6359], ["Si", 0.1627, 0.8355, 0.6354], ["Si", 0.9959, 0.998, 0.6354], ["Si", 0.163, 0.3348, 0.6349], ["Si", 0.3331, 0.6682, 0.6351], ["Si", 0.333, 0.1691, 0.6354], ["Si", 0.4945, 0.4985, 0.6352], ["Si", 0.6643, 0.8361, 0.6361], ["Si", 0.4961, 0.9981, 0.6359], ["Si", 0.6619, 0.3364, 0.6363], ["Si", 0.835, 0.6688, 0.6366], ["Si", 0.8331, 0.1657, 0.6352], ["C", 0.1628, 0.6659, 0.6224], ["C", 0.3315, 0.0008, 0.6209], ["C", 0.1644, 0.167, 0.6218], ["C", 0.3303, 0.5005, 0.6203], ["C", 0.4985, 0.8343, 0.6204], ["C", 0.4971, 0.3344, 0.6202], ["C", 0.6647, 0.6672, 0.6227], ["C", 0.8307, 0.9991, 0.6204], ["C", 0.6646, 0.1677, 0.6226], ["C", 0.8305, 0.5, 0.6214], ["C", 0.9981, 0.8342, 0.6202], ["C", 0.9971, 0.3317, 0.6199], ["Si", 0.1657, 0.6664, 0.5777], ["Si", 0.333, 0.0001, 0.5772], ["Si", 0.1662, 0.1666, 0.5775], ["Si", 0.3328, 0.5, 0.5769], ["Si", 0.4999, 0.8336, 0.577], ["Si", 0.4996, 0.3336, 0.5769], ["Si", 0.6665, 0.6669, 0.5779], ["Si", 0.8328, 0.9997, 0.577], ["Si", 0.6663, 0.167, 0.5778], ["Si", 0.8328, 0.5, 0.5775], ["Si", 0.9996, 0.8334, 0.577], ["Si", 0.9994, 0.3329, 0.5768], ["C", 0.1667, 0.5, 0.5626], ["C", 0.3333, 0.8333, 0.5626], ["C", 0.1667, 1.0, 0.5626], ["C", 0.3333, 0.3333, 0.5626], ["C", 0.5, 0.6667, 0.5626], ["C", 0.5, 0.1667, 0.5626], ["C", 0.6667, 0.5, 0.5626], ["C", 0.8333, 0.8333, 0.5626], ["C", 0.6667, 1.0, 0.5626], ["C", 0.8333, 0.3333, 0.5626], ["C", 0.0, 0.6667, 0.5626], ["C", 0.0, 0.1667, 0.5626], ["Si", 0.1667, 0.5, 0.5187], ["Si", 0.3333, 0.8333, 0.5187], ["Si", 0.1667, 1.0, 0.5187], ["Si", 0.3333, 0.3333, 0.5187], ["Si", 0.5, 0.6667, 0.5187], ["Si", 0.5, 0.1667, 0.5187], ["Si", 0.6667, 0.5, 0.5187], ["Si", 0.8333, 0.8333, 0.5187], ["Si", 0.6667, 1.0, 0.5187], ["Si", 0.8333, 0.3333, 0.5187], ["Si", 0.0, 0.6667, 0.5187], ["Si", 0.0, 0.1667, 0.5187], ["C", 0.1667, 0.6667, 0.5041], ["C", 0.3333, 0.0, 0.5041], ["C", 0.1667, 0.1667, 0.5041], ["C", 0.3333, 0.5, 0.5041], ["C", 0.5, 0.8333, 0.5041], ["C", 0.5, 0.3333, 0.5041], ["C", 0.6667, 0.6667, 0.5041], ["C", 0.8333, 0.0, 0.5041], ["C", 0.6667, 0.1667, 0.5041], ["C", 0.8333, 0.5, 0.5041], ["C", 0.0, 0.8333, 0.5041], ["C", 0.0, 0.3333, 0.5041], ["Si", 0.1667, 0.6667, 0.4603], ["Si", 0.3333, 0.0, 0.4603], ["Si", 0.1667, 0.1667, 0.4603], ["Si", 0.3333, 0.5, 0.4603], ["Si", 0.5, 0.8333, 0.4603], ["Si", 0.5, 0.3333, 0.4603], ["Si", 0.6667, 0.6667, 0.4603], ["Si", 0.8333, 0.0, 0.4603], ["Si", 0.6667, 0.1667, 0.4603], ["Si", 0.8333, 0.5, 0.4603], ["Si", 0.0, 0.8333, 0.4603], ["Si", 0.0, 0.3333, 0.4603], ["C", 1.0, 0.5, 0.4459], ["C", 0.1667, 0.8333, 0.4459], ["C", 0.0, 0.0, 0.4459], ["C", 0.1667, 0.3333, 0.4459], ["C", 0.3333, 0.6667, 0.4459], ["C", 0.3333, 0.1667, 0.4459], ["C", 0.5, 0.5, 0.4459], ["C", 0.6667, 0.8333, 0.4459], ["C", 0.5, 1.0, 0.4459], ["C", 0.6667, 0.3333, 0.4459], ["C", 0.8333, 0.6667, 0.4459], ["C", 0.8333, 0.1667, 0.4459], ["Si", 1.0, 0.5, 0.4019], ["Si", 0.1667, 0.8333, 0.4019], ["Si", 0.0, 0.0, 0.4019], ["Si", 0.1667, 0.3333, 0.4019], ["Si", 0.3333, 0.6667, 0.4019], ["Si", 0.3333, 0.1667, 0.4019], ["Si", 0.5, 0.5, 0.4019], ["Si", 0.6667, 0.8333, 0.4019], ["Si", 0.5, 1.0, 0.4019], ["Si", 0.6667, 0.3333, 0.4019], ["Si", 0.8333, 0.6667, 0.4019], ["Si", 0.8333, 0.1667, 0.4019], ["C", 0.1667, 0.6667, 0.3873], ["C", 0.3333, 0.0, 0.3873], ["C", 0.1667, 0.1667, 0.3873], ["C", 0.3333, 0.5, 0.3873], ["C", 0.5, 0.8333, 0.3873], ["C", 0.5, 0.3333, 0.3873], ["C", 0.6667, 0.6667, 0.3873], ["C", 0.8333, 0.0, 0.3873], ["C", 0.6667, 0.1667, 0.3873], ["C", 0.8333, 0.5, 0.3873], ["C", 0.0, 0.8333, 0.3873], ["C", 0.0, 0.3333, 0.3873], ["H", 0.1667, 0.6667, 0.3625], ["H", 0.3333, 0.0, 0.3625], ["H", 0.1667, 0.1667, 0.3625], ["H", 0.3333, 0.5, 0.3625], ["H", 0.5, 0.8333, 0.3625], ["H", 0.5, 0.3333, 0.3625], ["H", 0.6667, 0.6667, 0.3625], ["H", 0.8333, 0.0, 0.3625], ["H", 0.6667, 0.1667, 0.3625], ["H", 0.8333, 0.5, 0.3625], ["H", 0.0, 0.8333, 0.3625], ["H", 0.0, 0.3333, 0.3625], ["Si", 0.9943, 0.4984, 0.9982], ["Si", 0.1686, 0.8353, 0.9985], ["Si", 0.0056, 0.003, 0.0006], ["Si", 0.1696, 0.333, 0.0002], ["Si", 0.3324, 0.6605, 0.9966], ["Si", 0.3373, 0.1701, 0.0003], ["Si", 0.5009, 0.5015, 0.0005], ["Si", 0.6713, 0.8393, 0.9992], ["Si", 0.505, 0.003, 0.9989], ["Si", 0.666, 0.337, 0.0002], ["Si", 0.8336, 0.6686, 0.0019], ["Si", 0.8377, 0.1717, 0.0011], ["C", 0.1663, 0.6655, 0.0117], ["C", 0.3364, 0.0014, 0.0132], ["C", 0.1704, 0.1686, 0.0153], ["C", 0.3338, 0.5, 0.0145], ["C", 0.4987, 0.8317, 0.0127], ["C", 0.5009, 0.3353, 0.0154], ["C", 0.6667, 0.6704, 0.0143], ["C", 0.8378, 0.0037, 0.0146], ["C", 0.669, 0.1701, 0.0145], ["C", 0.8332, 0.5007, 0.0152], ["C", 0.0031, 0.8353, 0.0146], ["C", 0.0039, 0.3377, 0.014], ["Si", 0.1667, 0.6663, 0.0571], ["Si", 0.3339, 0.0001, 0.0578], ["Si", 0.1675, 0.1673, 0.0587], ["Si", 0.3333, 0.5003, 0.0582], ["Si", 0.4992, 0.8325, 0.0574], ["Si", 0.5, 0.3336, 0.0587], ["Si", 0.6663, 0.6674, 0.0583], ["Si", 0.834, 0.0005, 0.0584], ["Si", 0.6668, 0.1672, 0.0583], ["Si", 0.8335, 0.4998, 0.0586], ["Si", 0.0009, 0.8338, 0.0584], ["Si", 0.0009, 0.3345, 0.0582], ["C", 0.1667, 0.5, 0.0729], ["C", 0.3333, 0.8333, 0.0729], ["C", 0.1667, 1.0, 0.0729], ["C", 0.3333, 0.3333, 0.0729], ["C", 0.5, 0.6667, 0.0729], ["C", 0.5, 0.1667, 0.0729], ["C", 0.6667, 0.5, 0.0729], ["C", 0.8333, 0.8333, 0.0729], ["C", 0.6667, 1.0, 0.0729], ["C", 0.8333, 0.3333, 0.0729], ["C", 0.0, 0.6667, 0.0729], ["C", 0.0, 0.1667, 0.0729], ["Si", 0.1667, 0.5, 0.1168], ["Si", 0.3333, 0.8333, 0.1168], ["Si", 0.1667, 1.0, 0.1168], ["Si", 0.3333, 0.3333, 0.1168], ["Si", 0.5, 0.6667, 0.1168], ["Si", 0.5, 0.1667, 0.1168], ["Si", 0.6667, 0.5, 0.1168], ["Si", 0.8333, 0.8333, 0.1168], ["Si", 0.6667, 1.0, 0.1168], ["Si", 0.8333, 0.3333, 0.1168], ["Si", 0.0, 0.6667, 0.1168], ["Si", 0.0, 0.1667, 0.1168], ["C", 0.1667, 0.6667, 0.1314], ["C", 0.3333, 0.0, 0.1314], ["C", 0.1667, 0.1667, 0.1314], ["C", 0.3333, 0.5, 0.1314], ["C", 0.5, 0.8333, 0.1314], ["C", 0.5, 0.3333, 0.1314], ["C", 0.6667, 0.6667, 0.1314], ["C", 0.8333, 0.0, 0.1314], ["C", 0.6667, 0.1667, 0.1314], ["C", 0.8333, 0.5, 0.1314], ["C", 0.0, 0.8333, 0.1314], ["C", 0.0, 0.3333, 0.1314], ["Si", 0.1667, 0.6667, 0.1752], ["Si", 0.3333, 0.0, 0.1752], ["Si", 0.1667, 0.1667, 0.1752], ["Si", 0.3333, 0.5, 0.1752], ["Si", 0.5, 0.8333, 0.1752], ["Si", 0.5, 0.3333, 0.1752], ["Si", 0.6667, 0.6667, 0.1752], ["Si", 0.8333, 0.0, 0.1752], ["Si", 0.6667, 0.1667, 0.1752], ["Si", 0.8333, 0.5, 0.1752], ["Si", 0.0, 0.8333, 0.1752], ["Si", 0.0, 0.3333, 0.1752], ["C", 1.0, 0.5, 0.1896], ["C", 0.1667, 0.8333, 0.1896], ["C", 0.0, 0.0, 0.1896], ["C", 0.1667, 0.3333, 0.1896], ["C", 0.3333, 0.6667, 0.1896], ["C", 0.3333, 0.1667, 0.1896], ["C", 0.5, 0.5, 0.1896], ["C", 0.6667, 0.8333, 0.1896], ["C", 0.5, 1.0, 0.1896], ["C", 0.6667, 0.3333, 0.1896], ["C", 0.8333, 0.6667, 0.1896], ["C", 0.8333, 0.1667, 0.1896], ["Si", 1.0, 0.5, 0.2336], ["Si", 0.1667, 0.8333, 0.2336], ["Si", 0.0, 0.0, 0.2336], ["Si", 0.1667, 0.3333, 0.2336], ["Si", 0.3333, 0.6667, 0.2336], ["Si", 0.3333, 0.1667, 0.2336], ["Si", 0.5, 0.5, 0.2336], ["Si", 0.6667, 0.8333, 0.2336], ["Si", 0.5, 1.0, 0.2336], ["Si", 0.6667, 0.3333, 0.2336], ["Si", 0.8333, 0.6667, 0.2336], ["Si", 0.8333, 0.1667, 0.2336], ["C", 0.1667, 0.6667, 0.2482], ["C", 0.3333, 0.0, 0.2482], ["C", 0.1667, 0.1667, 0.2482], ["C", 0.3333, 0.5, 0.2482], ["C", 0.5, 0.8333, 0.2482], ["C", 0.5, 0.3333, 0.2482], ["C", 0.6667, 0.6667, 0.2482], ["C", 0.8333, 0.0, 0.2482], ["C", 0.6667, 0.1667, 0.2482], ["C", 0.8333, 0.5, 0.2482], ["C", 0.0, 0.8333, 0.2482], ["C", 0.0, 0.3333, 0.2482], ["H", 0.1667, 0.6667, 0.273], ["H", 0.3333, 0.0, 0.273], ["H", 0.1667, 0.1667, 0.273], ["H", 0.3333, 0.5, 0.273], ["H", 0.5, 0.8333, 0.273], ["H", 0.5, 0.3333, 0.273], ["H", 0.6667, 0.6667, 0.273], ["H", 0.8333, 0.0, 0.273], ["H", 0.6667, 0.1667, 0.273], ["H", 0.8333, 0.5, 0.273], ["H", 0.0, 0.8333, 0.273], ["H", 0.0, 0.3333, 0.273], ["O", 0.6066, 0.6474, 0.7677], ["O", 0.4041, 0.6027, 0.8868], ["O", 0.8572, 0.3051, 0.7355], ["Ti", 0.5272, 0.6161, 0.8479], ["Ti", 0.9203, 0.3113, 0.9262], ["O", 0.6753, 0.9783, 0.7274], ["O", 0.6369, 0.4494, 0.734], ["O", 0.4062, 0.3038, 0.784], ["O", 0.3239, 0.6279, 0.9589], ["O", 0.4095, 0.5168, 0.8183], ["O", 0.895, 0.9862, 0.8549], ["O", 0.3331, 0.3423, 0.9166], ["O", 0.2267, 0.0724, 0.8406], ["Ti", 0.4199, 0.7944, 0.883], ["O", 0.6394, 0.52, 0.8565], ["O", 0.17, 0.3213, 0.9617], ["O", 0.9649, 0.1522, 0.7241], ["O", 0.4614, 0.1913, 0.7278], ["Ti", 0.747, 0.1263, 0.7605], ["Ti", 0.3135, 0.4945, 0.7], ["O", 0.9985, 0.7615, 0.8426], ["Ti", 0.5621, 0.3135, 0.7655], ["O", 0.6607, 0.4954, 0.9137], ["O", 0.8497, 0.163, 0.6732], ["O", 0.3505, 0.6707, 0.6728], ["Ti", 0.2909, 0.4967, 0.9256], ["O", 0.9679, 0.6989, 0.9113], ["O", 0.3641, 0.4018, 0.7271], ["Ti", 0.8403, 0.5488, 0.935], ["O", 0.1994, 0.0248, 0.9011], ["O", 0.0625, 0.0419, 0.7934], ["Hf", 0.2149, 0.2354, 0.8071], ["Ti", 0.5005, 0.3537, 0.9369], ["Ti", 0.6744, 0.0081, 0.9389], ["O", 0.3959, 0.9467, 0.8631], ["O", 0.543, 0.8056, 0.8469], ["O", 0.5049, 0.2299, 0.9008], ["O", 0.039, 0.5596, 0.7804], ["O", 0.9819, 0.9886, 0.6732], ["O", 0.3677, 0.863, 0.7255], ["O", 0.1444, 0.2566, 0.8487], ["O", 0.4943, 0.4918, 0.9626], ["O", 0.8329, 0.6652, 0.9645], ["O", 0.4793, 0.9806, 0.6739], ["Ti", 0.7314, 0.9493, 0.8332], ["O", 0.7144, 0.1064, 0.838], ["O", 0.6428, 0.346, 0.6737], ["O", 0.8571, 0.6809, 0.6737], ["Ti", 0.8532, 0.9989, 0.702], ["O", 0.6098, 0.1573, 0.7767], ["Hf", 0.1909, 0.7493, 0.7568], ["Ti", 0.1518, 0.8355, 0.9186], ["O", 0.4722, 0.4822, 0.6734], ["O", 0.3185, 0.6725, 0.7717], ["O", 0.8393, 0.1781, 0.963], ["O", 0.5306, 0.0162, 0.9611], ["O", 0.1749, 0.3666, 0.7811], ["O", 0.2269, 0.8815, 0.7918], ["O", 0.8612, 0.8499, 0.7263], ["O", 0.172, 0.8429, 0.9605], ["O", 0.0328, 0.0197, 0.9629], ["Ti", 0.5048, 0.8355, 0.704], ["O", 0.2536, 0.7564, 0.9045], ["O", 0.8266, 0.3984, 0.9066], ["O", 0.1403, 0.4608, 0.7249], ["O", 0.1606, 0.8521, 0.6733], ["O", 0.7923, 0.1461, 0.9083], ["O", 0.4522, 0.6662, 0.7226], ["Ti", 0.0277, 0.4039, 0.7667], ["O", 0.6554, 0.351, 0.9623], ["O", 0.7143, 0.7387, 0.8233], ["O", 0.5538, 0.2344, 0.8448], ["Hf", 0.8134, 0.6094, 0.8243], ["O", 0.6889, 0.8685, 0.9616], ["Ti", 0.7275, 0.2713, 0.8197], ["Ti", 0.0761, 0.0944, 0.8705], ["O", 0.0135, 0.6584, 0.7257], ["O", 0.8762, 0.2636, 0.7918], ["Hf", 0.7891, 0.8171, 0.7709], ["Ti", 0.9926, 0.7862, 0.7057], ["Ti", 0.9762, 0.328, 0.7009], ["O", 0.3438, 0.1836, 0.9617], ["O", 0.9775, 0.4607, 0.673], ["Ti", 0.3862, 0.0999, 0.8674], ["O", 0.6638, 0.8563, 0.6741], ["O", 0.8203, 0.4264, 0.8465], ["O", 0.3442, 0.1735, 0.6734], ["O", 0.5627, 0.8891, 0.9078], ["Hf", 0.3287, 0.0114, 0.7031], ["Ti", 0.5188, 0.3598, 0.7022], ["Ti", 0.6678, 0.378, 0.8789], ["O", 0.9209, 0.7502, 0.787], ["Hf", 0.3935, 0.5427, 0.7683], ["O", 0.1583, 0.9286, 0.7298], ["Ti", 0.1661, 0.1616, 0.9375], ["Ti", 0.0922, 0.8971, 0.812], ["O", 0.0421, 0.1493, 0.9082], ["O", 0.1133, 0.4294, 0.9121], ["O", 0.7098, 0.4218, 0.7947], ["O", 0.1607, 0.3496, 0.6731], ["O", 0.9601, 0.4798, 0.96], ["O", 0.7523, 0.9757, 0.7882]]}, "structure_after_r2scan": {"lattice_angstrom": [[9.228, 5.328, 0.0], [-9.228, 5.328, 0.0], [0.0, 0.0, 43.123]], "sites_fractional": [["Si", 0.9946, 0.494, 0.6357], ["Si", 0.1633, 0.8343, 0.6355], ["Si", 0.9967, 0.9977, 0.6356], ["Si", 0.1638, 0.3336, 0.635], ["Si", 0.3343, 0.6668, 0.6352], ["Si", 0.3339, 0.1676, 0.6357], ["Si", 0.4956, 0.4968, 0.6352], ["Si", 0.6654, 0.835, 0.636], ["Si", 0.4966, 0.9964, 0.6359], ["Si", 0.663, 0.3352, 0.6363], ["Si", 0.8361, 0.6677, 0.6367], ["Si", 0.8342, 0.1649, 0.6356], ["C", 0.164, 0.6652, 0.6227], ["C", 0.3321, 0.9997, 0.6211], ["C", 0.1653, 0.1662, 0.6221], ["C", 0.3312, 0.4993, 0.6205], ["C", 0.4993, 0.8331, 0.6206], ["C", 0.498, 0.333, 0.6203], ["C", 0.6656, 0.666, 0.6229], ["C", 0.8317, 0.9988, 0.6207], ["C", 0.6654, 0.1665, 0.623], ["C", 0.8314, 0.4992, 0.6215], ["C", 0.9988, 0.8336, 0.6205], ["C", 0.9978, 0.3311, 0.6202], ["Si", 0.1659, 0.6662, 0.5777], ["Si", 0.3331, 1.0, 0.5773], ["Si", 0.1664, 0.1665, 0.5775], ["Si", 0.3329, 0.4997, 0.577], ["Si", 0.5, 0.8333, 0.5771], ["Si", 0.4996, 0.3332, 0.577], ["Si", 0.6666, 0.6666, 0.5779], ["Si", 0.833, 0.9997, 0.5771], ["Si", 0.6665, 0.1667, 0.5779], ["Si", 0.8328, 0.4998, 0.5775], ["Si", 0.9997, 0.8334, 0.5771], ["Si", 0.9995, 0.3327, 0.5769], ["C", 0.1667, 0.5, 0.5626], ["C", 0.3333, 0.8333, 0.5626], ["C", 0.1667, 1.0, 0.5626], ["C", 0.3333, 0.3333, 0.5626], ["C", 0.5, 0.6667, 0.5626], ["C", 0.5, 0.1667, 0.5626], ["C", 0.6667, 0.5, 0.5626], ["C", 0.8333, 0.8333, 0.5626], ["C", 0.6667, 1.0, 0.5626], ["C", 0.8333, 0.3333, 0.5626], ["C", 0.0, 0.6667, 0.5626], ["C", 0.0, 0.1667, 0.5626], ["Si", 0.1667, 0.5, 0.5187], ["Si", 0.3333, 0.8333, 0.5187], ["Si", 0.1667, 1.0, 0.5187], ["Si", 0.3333, 0.3333, 0.5187], ["Si", 0.5, 0.6667, 0.5187], ["Si", 0.5, 0.1667, 0.5187], ["Si", 0.6667, 0.5, 0.5187], ["Si", 0.8333, 0.8333, 0.5187], ["Si", 0.6667, 1.0, 0.5187], ["Si", 0.8333, 0.3333, 0.5187], ["Si", 0.0, 0.6667, 0.5187], ["Si", 0.0, 0.1667, 0.5187], ["C", 0.1667, 0.6667, 0.5041], ["C", 0.3333, 0.0, 0.5041], ["C", 0.1667, 0.1667, 0.5041], ["C", 0.3333, 0.5, 0.5041], ["C", 0.5, 0.8333, 0.5041], ["C", 0.5, 0.3333, 0.5041], ["C", 0.6667, 0.6667, 0.5041], ["C", 0.8333, 0.0, 0.5041], ["C", 0.6667, 0.1667, 0.5041], ["C", 0.8333, 0.5, 0.5041], ["C", 0.0, 0.8333, 0.5041], ["C", 0.0, 0.3333, 0.5041], ["Si", 0.1667, 0.6667, 0.4603], ["Si", 0.3333, 0.0, 0.4603], ["Si", 0.1667, 0.1667, 0.4603], ["Si", 0.3333, 0.5, 0.4603], ["Si", 0.5, 0.8333, 0.4603], ["Si", 0.5, 0.3333, 0.4603], ["Si", 0.6667, 0.6667, 0.4603], ["Si", 0.8333, 0.0, 0.4603], ["Si", 0.6667, 0.1667, 0.4603], ["Si", 0.8333, 0.5, 0.4603], ["Si", 0.0, 0.8333, 0.4603], ["Si", 0.0, 0.3333, 0.4603], ["C", 1.0, 0.5, 0.4459], ["C", 0.1667, 0.8333, 0.4459], ["C", 0.0, 0.0, 0.4459], ["C", 0.1667, 0.3333, 0.4459], ["C", 0.3333, 0.6667, 0.4459], ["C", 0.3333, 0.1667, 0.4459], ["C", 0.5, 0.5, 0.4459], ["C", 0.6667, 0.8333, 0.4459], ["C", 0.5, 1.0, 0.4459], ["C", 0.6667, 0.3333, 0.4459], ["C", 0.8333, 0.6667, 0.4459], ["C", 0.8333, 0.1667, 0.4459], ["Si", 1.0, 0.5, 0.4019], ["Si", 0.1667, 0.8333, 0.4019], ["Si", 0.0, 0.0, 0.4019], ["Si", 0.1667, 0.3333, 0.4019], ["Si", 0.3333, 0.6667, 0.4019], ["Si", 0.3333, 0.1667, 0.4019], ["Si", 0.5, 0.5, 0.4019], ["Si", 0.6667, 0.8333, 0.4019], ["Si", 0.5, 1.0, 0.4019], ["Si", 0.6667, 0.3333, 0.4019], ["Si", 0.8333, 0.6667, 0.4019], ["Si", 0.8333, 0.1667, 0.4019], ["C", 0.1667, 0.6667, 0.3873], ["C", 0.3333, 0.0, 0.3873], ["C", 0.1667, 0.1667, 0.3873], ["C", 0.3333, 0.5, 0.3873], ["C", 0.5, 0.8333, 0.3873], ["C", 0.5, 0.3333, 0.3873], ["C", 0.6667, 0.6667, 0.3873], ["C", 0.8333, 0.0, 0.3873], ["C", 0.6667, 0.1667, 0.3873], ["C", 0.8333, 0.5, 0.3873], ["C", 0.0, 0.8333, 0.3873], ["C", 0.0, 0.3333, 0.3873], ["H", 0.1667, 0.6667, 0.3625], ["H", 0.3333, 0.0, 0.3625], ["H", 0.1667, 0.1667, 0.3625], ["H", 0.3333, 0.5, 0.3625], ["H", 0.5, 0.8333, 0.3625], ["H", 0.5, 0.3333, 0.3625], ["H", 0.6667, 0.6667, 0.3625], ["H", 0.8333, 0.0, 0.3625], ["H", 0.6667, 0.1667, 0.3625], ["H", 0.8333, 0.5, 0.3625], ["H", 0.0, 0.8333, 0.3625], ["H", 0.0, 0.3333, 0.3625], ["Si", 0.9943, 0.4967, 0.9986], ["Si", 0.1679, 0.8333, 0.9987], ["Si", 0.0046, 0.0019, 0.0007], ["Si", 0.1692, 0.3317, 1.0], ["Si", 0.3323, 0.6593, 0.9969], ["Si", 0.3365, 0.1681, 0.0004], ["Si", 0.5003, 0.4995, 0.0003], ["Si", 0.6705, 0.8371, 0.9997], ["Si", 0.5044, 0.0012, 0.9993], ["Si", 0.6654, 0.3351, 0.0004], ["Si", 0.8333, 0.6665, 0.0016], ["Si", 0.8369, 0.1701, 0.001], ["C", 0.1663, 0.6644, 0.0119], ["C", 0.3357, 0.9998, 0.0132], ["C", 0.1698, 0.1673, 0.0152], ["C", 0.3338, 0.4986, 0.0144], ["C", 0.4985, 0.8304, 0.0129], ["C", 0.5002, 0.3337, 0.0153], ["C", 0.6666, 0.6684, 0.0141], ["C", 0.837, 0.0025, 0.0147], ["C", 0.6686, 0.1687, 0.0145], ["C", 0.8328, 0.4993, 0.0153], ["C", 0.0022, 0.8339, 0.0144], ["C", 0.0034, 0.3356, 0.014], ["Si", 0.1665, 0.666, 0.0572], ["Si", 0.3338, 0.9998, 0.0578], ["Si", 0.1675, 0.1671, 0.0586], ["Si", 0.3333, 0.4998, 0.0581], ["Si", 0.499, 0.8321, 0.0575], ["Si", 0.4998, 0.3333, 0.0586], ["Si", 0.6661, 0.6669, 0.0582], ["Si", 0.834, 0.0004, 0.0584], ["Si", 0.6668, 0.1671, 0.0583], ["Si", 0.8333, 0.4995, 0.0586], ["Si", 0.0007, 0.8335, 0.0583], ["Si", 0.0008, 0.3341, 0.0581], ["C", 0.1667, 0.5, 0.0729], ["C", 0.3333, 0.8333, 0.0729], ["C", 0.1667, 1.0, 0.0729], ["C", 0.3333, 0.3333, 0.0729], ["C", 0.5, 0.6667, 0.0729], ["C", 0.5, 0.1667, 0.0729], ["C", 0.6667, 0.5, 0.0729], ["C", 0.8333, 0.8333, 0.0729], ["C", 0.6667, 1.0, 0.0729], ["C", 0.8333, 0.3333, 0.0729], ["C", 0.0, 0.6667, 0.0729], ["C", 0.0, 0.1667, 0.0729], ["Si", 0.1667, 0.5, 0.1168], ["Si", 0.3333, 0.8333, 0.1168], ["Si", 0.1667, 1.0, 0.1168], ["Si", 0.3333, 0.3333, 0.1168], ["Si", 0.5, 0.6667, 0.1168], ["Si", 0.5, 0.1667, 0.1168], ["Si", 0.6667, 0.5, 0.1168], ["Si", 0.8333, 0.8333, 0.1168], ["Si", 0.6667, 1.0, 0.1168], ["Si", 0.8333, 0.3333, 0.1168], ["Si", 0.0, 0.6667, 0.1168], ["Si", 0.0, 0.1667, 0.1168], ["C", 0.1667, 0.6667, 0.1314], ["C", 0.3333, 0.0, 0.1314], ["C", 0.1667, 0.1667, 0.1314], ["C", 0.3333, 0.5, 0.1314], ["C", 0.5, 0.8333, 0.1314], ["C", 0.5, 0.3333, 0.1314], ["C", 0.6667, 0.6667, 0.1314], ["C", 0.8333, 0.0, 0.1314], ["C", 0.6667, 0.1667, 0.1314], ["C", 0.8333, 0.5, 0.1314], ["C", 0.0, 0.8333, 0.1314], ["C", 0.0, 0.3333, 0.1314], ["Si", 0.1667, 0.6667, 0.1752], ["Si", 0.3333, 0.0, 0.1752], ["Si", 0.1667, 0.1667, 0.1752], ["Si", 0.3333, 0.5, 0.1752], ["Si", 0.5, 0.8333, 0.1752], ["Si", 0.5, 0.3333, 0.1752], ["Si", 0.6667, 0.6667, 0.1752], ["Si", 0.8333, 0.0, 0.1752], ["Si", 0.6667, 0.1667, 0.1752], ["Si", 0.8333, 0.5, 0.1752], ["Si", 0.0, 0.8333, 0.1752], ["Si", 0.0, 0.3333, 0.1752], ["C", 1.0, 0.5, 0.1896], ["C", 0.1667, 0.8333, 0.1896], ["C", 0.0, 0.0, 0.1896], ["C", 0.1667, 0.3333, 0.1896], ["C", 0.3333, 0.6667, 0.1896], ["C", 0.3333, 0.1667, 0.1896], ["C", 0.5, 0.5, 0.1896], ["C", 0.6667, 0.8333, 0.1896], ["C", 0.5, 1.0, 0.1896], ["C", 0.6667, 0.3333, 0.1896], ["C", 0.8333, 0.6667, 0.1896], ["C", 0.8333, 0.1667, 0.1896], ["Si", 1.0, 0.5, 0.2336], ["Si", 0.1667, 0.8333, 0.2336], ["Si", 0.0, 0.0, 0.2336], ["Si", 0.1667, 0.3333, 0.2336], ["Si", 0.3333, 0.6667, 0.2336], ["Si", 0.3333, 0.1667, 0.2336], ["Si", 0.5, 0.5, 0.2336], ["Si", 0.6667, 0.8333, 0.2336], ["Si", 0.5, 1.0, 0.2336], ["Si", 0.6667, 0.3333, 0.2336], ["Si", 0.8333, 0.6667, 0.2336], ["Si", 0.8333, 0.1667, 0.2336], ["C", 0.1667, 0.6667, 0.2482], ["C", 0.3333, 0.0, 0.2482], ["C", 0.1667, 0.1667, 0.2482], ["C", 0.3333, 0.5, 0.2482], ["C", 0.5, 0.8333, 0.2482], ["C", 0.5, 0.3333, 0.2482], ["C", 0.6667, 0.6667, 0.2482], ["C", 0.8333, 0.0, 0.2482], ["C", 0.6667, 0.1667, 0.2482], ["C", 0.8333, 0.5, 0.2482], ["C", 0.0, 0.8333, 0.2482], ["C", 0.0, 0.3333, 0.2482], ["H", 0.1667, 0.6667, 0.273], ["H", 0.3333, 0.0, 0.273], ["H", 0.1667, 0.1667, 0.273], ["H", 0.3333, 0.5, 0.273], ["H", 0.5, 0.8333, 0.273], ["H", 0.5, 0.3333, 0.273], ["H", 0.6667, 0.6667, 0.273], ["H", 0.8333, 0.0, 0.273], ["H", 0.6667, 0.1667, 0.273], ["H", 0.8333, 0.5, 0.273], ["H", 0.0, 0.8333, 0.273], ["H", 0.0, 0.3333, 0.273], ["O", 0.6187, 0.6509, 0.7676], ["O", 0.408, 0.5994, 0.8868], ["O", 0.8663, 0.3117, 0.7354], ["Ti", 0.5423, 0.6165, 0.8477], ["Ti", 0.9238, 0.294, 0.9251], ["O", 0.6723, 0.9707, 0.7268], ["O", 0.6404, 0.4425, 0.7345], ["O", 0.4159, 0.2864, 0.7857], ["O", 0.3256, 0.6279, 0.9591], ["O", 0.428, 0.5227, 0.8173], ["O", 0.9068, 0.9848, 0.855], ["O", 0.334, 0.3369, 0.9166], ["O", 0.2336, 0.0664, 0.8418], ["Ti", 0.42, 0.7861, 0.8824], ["O", 0.6498, 0.5151, 0.8563], ["O", 0.1715, 0.3204, 0.9615], ["O", 0.949, 0.1393, 0.7283], ["O", 0.4659, 0.1853, 0.7279], ["Ti", 0.7662, 0.1227, 0.7581], ["Ti", 0.3201, 0.4893, 0.6997], ["O", 0.0085, 0.7523, 0.8431], ["Ti", 0.5722, 0.3043, 0.7654], ["O", 0.664, 0.4863, 0.9133], ["O", 0.8533, 0.1632, 0.674], ["O", 0.3533, 0.6675, 0.6731], ["Ti", 0.2926, 0.4935, 0.9266], ["O", 0.9692, 0.6864, 0.9116], ["O", 0.3697, 0.3979, 0.7276], ["Ti", 0.8426, 0.5379, 0.9361], ["O", 0.1828, 0.0201, 0.904], ["O", 0.0673, 0.0331, 0.794], ["Hf", 0.2216, 0.227, 0.8061], ["Ti", 0.5013, 0.3506, 0.9364], ["Ti", 0.6694, 0.9992, 0.9395], ["O", 0.4102, 0.9435, 0.8606], ["O", 0.5596, 0.8047, 0.8479], ["O", 0.505, 0.2237, 0.8988], ["O", 0.0478, 0.5548, 0.7807], ["O", 0.9831, 0.9901, 0.6737], ["O", 0.3674, 0.8566, 0.7254], ["O", 0.1576, 0.2568, 0.8477], ["O", 0.4943, 0.488, 0.9621], ["O", 0.8319, 0.6581, 0.9642], ["O", 0.4796, 0.9765, 0.674], ["Ti", 0.743, 0.9469, 0.8328], ["O", 0.7298, 0.1056, 0.8374], ["O", 0.6467, 0.3443, 0.674], ["O", 0.8587, 0.6784, 0.674], ["Ti", 0.8512, 0.9926, 0.7023], ["O", 0.6293, 0.1564, 0.7753], ["Hf", 0.1941, 0.7464, 0.7573], ["Ti", 0.1484, 0.8311, 0.9189], ["O", 0.4733, 0.4773, 0.6735], ["O", 0.3245, 0.6715, 0.7718], ["O", 0.837, 0.1733, 0.9627], ["O", 0.5293, 0.0126, 0.9615], ["O", 0.191, 0.3659, 0.7807], ["O", 0.2358, 0.8763, 0.793], ["O", 0.8653, 0.8464, 0.7262], ["O", 0.1709, 0.8395, 0.9606], ["O", 0.0296, 0.0187, 0.9629], ["Ti", 0.5029, 0.8295, 0.7031], ["O", 0.2576, 0.7628, 0.9033], ["O", 0.8255, 0.3829, 0.9071], ["O", 0.1463, 0.4556, 0.7248], ["O", 0.1618, 0.85, 0.6736], ["O", 0.791, 0.1307, 0.9078], ["O", 0.4551, 0.6612, 0.7227], ["Ti", 0.0412, 0.402, 0.7663], ["O", 0.655, 0.3476, 0.9624], ["O", 0.7293, 0.7368, 0.8233], ["O", 0.5702, 0.2311, 0.8429], ["Hf", 0.8242, 0.603, 0.8241], ["O", 0.6867, 0.8633, 0.962], ["Ti", 0.7485, 0.2709, 0.8183], ["Ti", 0.0839, 0.0989, 0.8713], ["O", 0.0169, 0.6532, 0.7258], ["O", 0.8935, 0.2594, 0.7913], ["Hf", 0.8043, 0.8156, 0.7715], ["Ti", 0.9953, 0.7806, 0.7056], ["Ti", 0.9792, 0.3326, 0.7003], ["O", 0.343, 0.1803, 0.9617], ["O", 0.9797, 0.4637, 0.6734], ["Ti", 0.4056, 0.1002, 0.8639], ["O", 0.6663, 0.8543, 0.6742], ["O", 0.8331, 0.4225, 0.8463], ["O", 0.3467, 0.1709, 0.6739], ["O", 0.5556, 0.8792, 0.9089], ["Hf", 0.3299, 0.0069, 0.7032], ["Ti", 0.5223, 0.3542, 0.7024], ["Ti", 0.6772, 0.3729, 0.8786], ["O", 0.9337, 0.7446, 0.7873], ["Hf", 0.4049, 0.547, 0.768], ["O", 0.1606, 0.9229, 0.7305], ["Ti", 0.1656, 0.1535, 0.937], ["Ti", 0.1017, 0.8915, 0.8136], ["O", 0.0448, 0.1614, 0.9079], ["O", 0.1185, 0.4341, 0.9125], ["O", 0.7228, 0.4179, 0.7943], ["O", 0.1607, 0.3468, 0.6734], ["O", 0.9612, 0.4763, 0.9605], ["O", 0.7647, 0.9728, 0.7877]]}, "definitions": "The barrier for holes is the channel's valence edge less the insulator's, and that for electrons is the insulator's conduction edge less the channel's. By our own rule, the glass's valence edge passes over one filled level for every 20 anions, which in oxides usually puts it 0.2 to 0.7 eV under the highest, and with nitrogen can put it further. Its conduction edge passes over up to as many empty levels that are spread over fewer than ten atoms.", "run_times": ["r²SCAN and HSE06 on the channel's crystal (8 atoms): 8 s on 16 vCPUs (Intel Xeon).", "melt, quench and vibrations of the glass with PET-MAD, 6 runs (105 atoms): 1,801 to 2,863 s each on 4 vCPUs (AMD EPYC).", "r²SCAN relaxation of the glass in the DFT code, 6 runs (105 atoms): 238 to 705 s each on 16 vCPUs (AMD EPYC, Intel Xeon).", "levels of the glass in the DFT code, once with HSE06 and twice with dielectric-dependent PBE0, 6 runs (105 atoms): 349 to 1,155 s each on 16 vCPUs (AMD EPYC, Intel Xeon).", "melt and quench of the insulator on the channel with PET-MAD, 10 runs (270 atoms): 1,122 to 3,413 s each on 16 vCPUs (AMD EPYC, Intel Xeon).", "r²SCAN relaxation of the stack in the DFT code, 10 runs (366 atoms): 233 to 692 s each on 16 vCPUs (AMD EPYC, Intel Xeon)."]}